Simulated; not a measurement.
{"what": "Modifying a surface, as before an etch: added S, on bare ZrN(100)", "coverage": "6 S atoms in the cell, which is 7.2 per nm², or 3/4 for each (1×1) cell of the unreconstructed face", "series": "The coverage changes, through 1, 2, 4, 6, 8, 12 and 16 in the cell.", "method": "Plane-wave PAW DFT in our DFT code, with a smooth cutoff centred on 570 eV, a shifted 4×4 mesh, a dipole correction, and Gaussian smearing of 0.2 eV, extrapolated to zero. Slabs and gases were relaxed in r²SCAN+rVV10. RPBE and rev-vdW-DF2 are single points on the r²SCAN+rVV10 structures and lattice, and of those only rev-vdW-DF2 has dispersion. The cell keeps the untreated lattice, so a modified layer can be strained. Energies have no zero-point, thermal or spin–orbit terms, and none is a barrier. Each slab's energy had a search for lower electronic states, spin-polarised ones included. Each gas is the lowest of a few shapes, in each functional's own lowest spin, which needn't be the measured ground state.", "starting_surface": "Zr₃₂N₃₂, over 83.8 Å². The slab was cut from the bulk crystal, with 4 atomic layers. The lowest 2 are held at the bulk's places.", "search": "Basin hopping with short anneals, on the learned potentials PET-MAD-XS and PET-MAD-S (1.6), which have no spin, tried 6,577 structures, with the added atoms on the surface, in its bonds and beneath it. From the lowest, 200 more were tried on another learned potential. The lowest structures on like materials and with other added elements were also tried here, first on a learned potential. The surface's own atoms could move, but none was added or lost. A structure didn't count if a molecule had come off, if two like added atoms had bonded, if one lay among the held atoms, or if it stood over 6 Å above the starting top. DFT calculated 12 of them and relaxed 1, with PET-MAD-S choosing the optimiser's steps. DFT ranked them without spin, apart from the few that had a search for lower states, and then tried 11 of the others again with spin. The lowest in this cell needn't be the real surface's form, nor one that it can reach.", "known_errors": "This surface's values haven't been checked against measurements. On elemental metals, r²SCAN+rVV10 overbound 14 measured adatoms by a mean 12% of their bonds (0.41 eV), and RPBE erred by 5%. Against nine measured enthalpies of reactions among main-group gases, the bare electronic energies were off by a mean 2% (0.16 eV) in r²SCAN+rVV10, 8% in RPBE, 5% in rev-vdW-DF2 and 2% in HSE06. Against four of tungsten's fluorides, which also lack spin–orbit coupling, r²SCAN+rVV10 overbound by a mean 7% (0.9 eV). Removal energies haven't been checked against measurements, and aren't etch rates. They can jump by several eV between coverages, with how well the hole heals. Of about 1,600 whose remaining atoms another calculation also reached, a fifth were over 10% lower with the rest in its lowest known form. RPBE's removal energies can be far below the others'. In one test each on Si, TiN and HfO₂, relaxing the slabs in RPBE at its own volume raised them by 1, 5 and 19% (up to 0.65 eV), which closed under a fifth of that difference. A second search, twice as hard and from another seed, ended over 0.05 eV a cell above or below the first in 3 of 78 plain overlayers, and in 33 of 76 rebuilt layers. Those 33 differed by a median 3% of the mean reaction energy (0.04 eV), and four by over 10%. On the same structures and one k-point, VASP differed from our DFT code by a mean 0.7% in both 173 reaction energies (0.01 eV) and 100 removal energies (0.03 eV). Lower structures can still have been missed. A rebuilt layer's shift of levels depends on the structure that its search ended in, which all the methods share. In 76 such layers a second search moved it by a mean 22% (0.24 eV) in r²SCAN+rVV10, and by up to 2 eV, with a change of sign. It moved 78 plain overlayers' shifts by a mean 4%, and seven of those by 0.05 to 0.5 eV.", "doubts": ["Some of these results are doubtful; see the notes after them."], "lowest_structure_in_r²SCAN+rVV10": "Back bonds broken in the cell: 12. Added atoms that lie beneath a neighbour: 0. Atoms other than H, N, O, S and halogens that lie over 1.2 Å from the starting places that they best match: 4 Zr (up to 2.2 Å).", "reaction_energies_eV (negative is downhill)": [{"reaction": "1/2 S₂(g) → S(surface)", "mean_from_the_starting_surface": {"r²SCAN+rVV10": -2.61, "RPBE": -1.92, "rev-vdW-DF2": -2.23}, "methods_on_its_sign": "they agree", "mean_from_4_to_6_in_the_cell": {"r²SCAN+rVV10": -2.85, "RPBE": -2.11, "rev-vdW-DF2": -2.47}}, {"reaction": "S(g) → S(surface)", "mean_from_the_starting_surface": {"r²SCAN+rVV10": -5.03, "RPBE": -4.27, "rev-vdW-DF2": -4.69}, "methods_on_its_sign": "they agree"}, {"reaction": "H₂S(g) → S(surface) + H₂(g)", "mean_from_the_starting_surface": {"r²SCAN+rVV10": -1.79, "RPBE": -1.16, "rev-vdW-DF2": -1.46}, "methods_on_its_sign": "they agree"}], "taking_off_an_atom": {"about": "The energy to take one atom of the surface into the gas, alone or with ligands from within 5 Å. PET-MAD-S ranked up to 12 unlike atoms that have enough within that reach, mostly with only their own and the nearest others, and DFT relaxed what the easiest of those left behind. That had no further search, so each value is an upper bound on its reaction's energy in this cell. A lone atom was taken from a modified site. Bonds and moves are net changes, since a like atom can drop into the hole. Only these products were tried.", "from_this_surface": [{"leaves_as": "Zr(g)", "its_unpaired_electrons_in_r²SCAN+rVV10": 4, "energy_eV": {"r²SCAN+rVV10": 10.58, "RPBE": 9.51, "rev-vdW-DF2": 10.85}, "methods_on_the_sign": "they agree", "bonds_cut": {"Zr–N": 2, "Zr–S": 2}, "net_bonds_gained_by_the_rest": {"S–S": 1}, "atoms_tried": 4, "largest_move_of_the_rest_Å": 0.78}], "from_the_starting_surface": [{"leaves_as": "Zr(g)", "its_unpaired_electrons_in_r²SCAN+rVV10": 4, "energy_eV": {"r²SCAN+rVV10": 8.88, "RPBE": 8.31, "rev-vdW-DF2": 9.48}, "methods_on_the_sign": "they agree", "bonds_cut": {"Zr–N": 5}, "atoms_tried": 1, "largest_move_of_the_rest_Å": 0.18}]}, "the_modified_layer": {"about": "All in r²SCAN+rVV10, as means over each group. For the surface's own atoms, two numbers are the values before and after the modification. Bonds are judged by distance. A back bond joins two of the starting surface's atoms, other than H and terminal groups, and counts as broken once it's 25% longer or another atom has gone into it. ICOHP (more negative for a stronger covalent bond, and not a bond energy) and the bond order ICOBI come from our DFT code's own, still provisional projection, and compare only between bonds of the same elements. Bader's charges are left out where their basins are in doubt. Löwdin's depend on the projection, and show only trends.", "added_atoms": [{"atoms": "4 S, bonded to 3 Zr", "height_over_those_Å": 1.49, "Bader_charge_e": -1.07, "Löwdin_charge_e": -0.4, "S–Zr": {"length_Å": 2.577, "ICOHP_eV": -3.52, "ICOBI": 0.67}}, {"atoms": "2 S, bonded to 2 Zr", "height_over_those_Å": 1.71, "Bader_charge_e": -0.96, "Löwdin_charge_e": -0.26, "S–Zr": {"length_Å": 2.376, "ICOHP_eV": -5.28, "ICOBI": 1.08}}], "lowest_and_highest_added_atom_over_the_starting_top_Å": [2.31, 2.65], "mean_distance_to_the_nearest_like_added_atom_Å": {"S": 3.29}, "the_surface's_atoms": [{"atoms": "4 Zr, bonded to 1 S of the added atoms", "rise_Å": 0.3, "Bader_charge_e": [1.99, 2.33], "change_of_Löwdin_charge_e": 0.25, "back_bonds_an_atom": {"before": 5.0, "kept": 5.0}, "kept_back_bonds": {"to": "N", "length_Å": [2.268, 2.258], "ICOHP_eV": [-3.69, -3.71], "ICOBI": [0.581, 0.557]}}, {"atoms": "1 Zr, bonded to 2 S of the added atoms", "rise_Å": 1.02, "Bader_charge_e": [1.99, 2.12], "change_of_Löwdin_charge_e": 0.05, "back_bonds_an_atom": {"before": 5.0, "kept": 2.0, "broken": 3.0}, "kept_back_bonds": {"to": "N", "length_Å": [2.293, 2.102], "ICOHP_eV": [-3.58, -5.41], "ICOBI": [0.555, 0.844]}}, {"atoms": "2 Zr, bonded to 3 S of the added atoms", "rise_Å": 1.16, "Bader_charge_e": [1.99, 2.14], "change_of_Löwdin_charge_e": 0.03, "back_bonds_an_atom": {"before": 5.0, "kept": 2.0, "broken": 3.0}, "kept_back_bonds": {"to": "N", "length_Å": [2.293, 2.14], "ICOHP_eV": [-3.58, -4.87], "ICOBI": [0.555, 0.742]}}, {"atoms": "1 Zr, bonded to 4 S of the added atoms", "rise_Å": 1.43, "Bader_charge_e": [1.99, 2.17], "change_of_Löwdin_charge_e": 0.06, "back_bonds_an_atom": {"before": 5.0, "kept": 2.0, "broken": 3.0}, "kept_back_bonds": {"to": "N", "length_Å": [2.294, 2.217], "ICOHP_eV": [-3.57, -4.12], "ICOBI": [0.554, 0.642]}}], "broken_back_bonds_in_the_cell": 12}, "levels_eV": {"work_function_before_and_after": {"r²SCAN+rVV10": [2.29, 5.33], "RPBE": [2.13, 5.15], "rev-vdW-DF2": [2.72, 5.45]}, "its_change": {"r²SCAN+rVV10": 3.04, "RPBE": 3.03, "rev-vdW-DF2": 2.73}}, "other_structures": {"others_that_r²SCAN+rVV10_relaxed_to_within_0.01_to_0.2_eV_a_cell": 0}, "structure": {"about": "Relaxed in r²SCAN+rVV10, in Cartesian Å, and without its 32 deepest atoms.", "cell": [[9.154, 0.0, 0.0], [0.0, 9.154, 0.0], [0.0, 0.0, 26.0]], "added": ["S 2.30 2.30 11.57", "S 4.56 4.56 11.57", "S 8.00 5.64 11.23", "S 8.02 1.22 11.23", "S 1.23 8.02 11.22", "S 5.64 8.00 11.22"], "others": ["Zr 8.01 8.01 10.20", "Zr 1.10 1.10 9.93", "Zr 5.77 5.77 9.93", "Zr 3.43 3.43 9.79", "Zr 6.99 2.16 9.07", "Zr 9.03 4.70 9.07", "Zr 2.16 6.99 9.07", "Zr 4.70 9.03 9.07", "N 4.76 2.10 8.84", "N 2.10 4.76 8.84", "N 9.13 2.48 8.74", "N 4.39 6.89 8.74", "N 2.48 9.13 8.74", "N 6.89 4.39 8.74", "N 0.01 6.85 8.71", "N 6.85 0.01 8.70", "Zr 2.30 4.57 6.67", "Zr 4.57 2.30 6.67", "N 9.13 4.60 6.65", "N 2.26 6.89 6.65", "N 4.60 9.13 6.65", "N 6.89 2.26 6.65", "Zr 6.82 4.58 6.64", "Zr 2.29 0.04 6.64", "Zr 0.04 2.29 6.64", "Zr 4.58 6.82 6.64", "Zr 6.90 9.12 6.62", "Zr 9.12 6.90 6.62", "N 2.31 2.31 6.55", "N 4.56 4.56 6.55", "N 0.02 0.02 6.51", "N 6.85 6.85 6.51"]}, "notes_on_the_results": {"doubts": ["In r²SCAN+rVV10 the work function of the slab's held back has moved by -0.23 eV (8%), so the slab is thin for this layer."]}, "run_times": ["r²SCAN+rVV10 relaxation of the starting surface in our DFT code, with other functionals' single points (64 atoms): 1,320 s on 16 vCPUs (AMD EPYC).", "r²SCAN+rVV10 relaxations of a gas in our DFT code, with other functionals' single points, 5 runs (1 to 3 atoms): 29 to 671 s each on 8 vCPUs (AMD EPYC, Intel Xeon).", "relaxations with the treatment undone, on the learned potential PET-MAD-S (1.6): 15 s on 32 vCPUs (AMD EPYC 9755).", "r²SCAN+rVV10 relaxations of the surfaces that products leave behind, in our DFT code, with other functionals' single points, 2 runs (63 to 69 atoms): 654 to 741 s each on 32 vCPUs (AMD EPYC, Intel Xeon).", "basin hopping on the learned potentials PET-MAD-XS and PET-MAD-S (1.6), 2 runs (70 atoms): 658 to 778 s each on 16 vCPUs (AMD EPYC, Intel Xeon).", "random changes to structures, with no calculation: 5 s on 4 vCPUs (Intel Xeon).", "relaxations with a learned potential, and not DFT, 3 runs (70 atoms): 1 to 21 s each on one shared H100.", "r²SCAN+rVV10 relaxations of a coverage's candidates in our DFT code, with other functionals' single points, 2 runs (70 atoms): 1,436 to 1,676 s each on 32 vCPUs (AMD EPYC, Intel Xeon)."]}